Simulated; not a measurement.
{"formula": "Er2Pd2Pb", "space_group": "P4/mbm", "property": "Bader charges", "method": {"name": "r²SCAN, with Bader's analysis of the density", "program": "our DFT code", "known_error": "In our tests on ten compounds of lanthanides with 4f in the core, our DFT code's charge on the lanthanide was 0.03 to 0.08 e higher than VASP's, and no other element's differed by more."}, "notes": ["A Bader charge is not an oxidation state: in a salt it's usually smaller, and in an alloy it also counts how the atoms share the space.", "Our own script averages the atoms' charges, and gives any maximum of the density on a bond between two like atoms of a non-metal or metalloid to those atoms.", "Electrons between the atoms, as in an electride, count as an atom's unless the density has a maximum there.", "The values leave out spin–orbit coupling.", "The remaining notes are on the crystal's structure and ground state.", "Er is calculated as trivalent, with its 4f electrons held in the core, so their moment and levels are left out. Its PAW file is pslibrary's, regenerated with an added f projector that was set by agreement with VASP.", "The ground state's values with spin–orbit coupling are our DFT code's without it, plus the changes that VASP finds in r²SCAN, since our DFT code can't add it with our PAW files that hold 4f electrons in the core."], "structure": {"cell": {"a": 7.789, "c": 3.572}, "sites": [["Er", "4g", 0.1714, 0.6714, 0], ["Pd", "4h", 0.3744, 0.8744, 0.5], ["Pb", "2b", 0, 0, 0.5]], "relaxed_in": "r²SCAN", "starting_structure": "a measured one from the Crystallography Open Database"}, "values": {"mean_charges_e": {"Er": 1.6, "Pd": -1.28, "Pb": -0.64}, "mean_basin_volumes_Å3": {"Er": 15.9, "Pd": 23.5, "Pb": 29.6}}, "ground_state": {"method": "r²SCAN", "program": "our DFT code", "energy_above_hull_meV_per_atom": 0, "magnetic_order_without_4f_moments": "none"}, "run_times": {"this_property": ["Our DFT code, r²SCAN single point with Bader charges (10 atoms, 400 k-points): 30 s on 4 vCPUs (AMD EPYC)."]}}